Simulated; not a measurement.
{"material": "amorphous Sb₂₁Ga₂₀Se₄₉Te₁₀", "family": "infrared chalcogenide glasses", "design": {"base": "Se", "second": "Te", "second_percent": 10, "third": "Ga", "third_percent": 20, "fourth": "Sb", "fourth_percent": 21}, "nominal_atomic_percent": {"Ga": 20.0, "Sb": 21.0, "Se": 49.0, "Te": 10.0}, "method": "One cell of this glass, which learned potentials quenched from the melt and DFT then relaxed. One cell's values scatter about the glass's. The melts were cooled under a load, which was chosen to bring six trial glasses near their measured densities. So fast a quench leaves more disorder than a real glass has, and the composition may really crystallise or unmix. VASP then calculated the cells in r²SCAN+rVV10 at one k-point, without spin. A cell counts as relaxed if no force is over 0.15 eV/Å. A learned potential proposes how the ions follow a strain or a field, and directions in which it slides are pinned. That can leave one cell's modulus a fifth too high. The moduli are Voigt's averages, an upper bound. Neighbours are counted within 0.4 Å of the sum of their covalent radii but not across four-membered rings, and their means are over the atoms. The mean bond length averages each kind of bond's median. The formation energy is from the elements' crystals and molecules, whose runs had their own cutoff and k-meshes, with no correction. The electrons' responses are plain r²SCAN's. The spectrum is of independent electrons on a finer mesh, with the empty bands raised by HSE06's shift. Tauc's line is fitted where α is 100,000 to 400,000 per cm. The index is at 1550 nm, from that spectrum alone. The index leaves out the defects' absorption, below the Tauc gap or under 0.25 eV in r²SCAN. A nearly gapless cell's index can be a fifth from the others'.", "check_against_measurements": {"summary": "Against measurements on chalcogenide films and glasses, this method's mean error, and its root-mean-square error in a change, were: density 3% low and 4% (32 cases, and 1 with no value); Young's modulus 14% low and 20% (32 cases); index 7% high and 11% (18 cases); dielectric constant κ 4% high and 24% (8 cases, and 2 with no value); Tauc gap 22% low and 29% (27 cases). Over amorphous materials of all sorts, they were 1% high and 2% for 50 bond lengths, and 1% high and 13% for 53 coordination numbers. Between like materials the Tauc gap did no better than predicting no change. There were too few cases to judge dielectric constant κ. No formation energy or thermal conductivity was compared.", "properties": {"density": {"bar": "met", "least_change_taken_as_resolved": "10%"}, "Young's modulus": {"bar": "missed, with an error in a change of 20%, against a bar of 13% and 44% for predicting no change", "least_change_taken_as_resolved": "22%"}, "refractive index": {"bar": "missed, with an error in a change of 11%, against a bar of 3.5% and 22% for predicting no change", "least_change_taken_as_resolved": "13%"}, "mean bond length": {"bar": "missed, with an error in a change of 2.7% among films, against a bar of 2% and 22% for predicting no change", "least_change_taken_as_resolved": "4%"}, "mean coordination number": {"bar": "missed, with an error in a change of 13% (15% among films), against a bar of 10% and 69% for predicting no change", "least_change_taken_as_resolved": "17%"}}, "failed": {"Tauc gap, between like materials": "an error in a change of 29%, against a bar of 9% and 24% for predicting no change"}}, "atoms_in_the_cell": {"Ga": 20, "Sb": 20, "Se": 48, "Te": 10}, "density_g_per_cm3": 5.037, "youngs_modulus_gpa": 22.766, "mean_coordination": 2.898, "mean_bond_length_angstrom": 2.576, "formation_energy_ev_per_atom": -0.358, "static_dielectric_constant": 17.773, "refractive_index": 3.005, "tauc_gap_ev": 1.58, "bulk_modulus_gpa": 16.167, "shear_modulus_gpa": 8.996, "electronic_dielectric_constant": 8.472, "hse06_gap_between_levels_at_gamma_ev": 1.696, "failures": [], "structure_from_the_learned_potential": {"cubic_cell_side_angstrom": 14.15, "positions_angstrom": {"Ga": [[7.65, 9.23, 4.925], [5.331, 10.114, 1.935], [10.01, 11.203, 6.957], [6.532, 2.386, 8.735], [0.136, 13.743, 0.699], [9.627, 13.272, 4.695], [12.665, 4.969, 10.322], [5.62, 0.152, 12.082], [6.665, 5.649, 9.944], [10.549, 10.523, 9.8], [7.583, 3.155, 5.403], [9.913, 3.946, 8.374], [1.879, 1.291, 4.313], [11.342, 12.179, 1.538], [3.217, 7.038, 10.659], [7.842, 12.297, 9.899], [11.447, 0.781, 12.951], [12.984, 12.561, 11.894], [8.013, 6.726, 6.624], [8.798, 3.67, 11.737]], "Sb": [[2.862, 6.864, 2.171], [4.428, 13.513, 1.386], [13.802, 4.629, 3.991], [5.46, 0.238, 3.93], [3.202, 0.25, 7.888], [2.575, 3.055, 10.538], [0.524, 8.047, 5.411], [10.951, 0.815, 6.157], [11.323, 4.293, 0.076], [6.872, 5.694, 3.072], [12.011, 7.995, 2.405], [4.033, 10.866, 9.82], [9.633, 7.805, 13.338], [0.416, 8.532, 9.145], [4.494, 7.696, 7.39], [12.083, 1.172, 3.446], [4.073, 11.914, 4.778], [2.985, 2.719, 0.062], [0.837, 6.286, 12.858], [7.247, 11.322, 13.21]], "Se": [[12.708, 10.503, 10.749], [9.294, 7.49, 4.761], [7.953, 13.832, 11.796], [6.716, 12.118, 1.854], [3.13, 11.122, 2.427], [5.572, 8.716, 3.865], [12.245, 3.576, 8.527], [0.021, 2.421, 5.353], [0.809, 12.237, 13.194], [10.916, 12.514, 13.354], [8.05, 11.619, 5.492], [12.859, 6.229, 5.798], [9.589, 2.322, 13.639], [12.413, 0.48, 10.838], [3.411, 5.757, 12.676], [10.576, 9.123, 7.869], [7.55, 3.117, 3.011], [9.83, 3.623, 6.036], [8.848, 6.126, 8.822], [0.862, 5.41, 1.193], [4.502, 4.879, 2.18], [3.103, 9.829, 7.465], [3.97, 2.182, 4.79], [9.962, 12.759, 8.851], [0.128, 9.047, 3.015], [4.823, 1.319, 10.117], [10.441, 10.168, 2.658], [6.261, 5.259, 5.639], [13.455, 12.508, 2.561], [9.477, 5.913, 0.947], [12.6, 7.334, 10.305], [5.415, 7.799, 9.985], [1.341, 2.011, 8.513], [4.768, 12.089, 12.486], [10.588, 5.292, 11.667], [1.903, 8.996, 11.253], [1.953, 0.902, 1.847], [8.3, 10.066, 10.835], [6.88, 4.956, 12.194], [2.183, 1.144, 12.326], [0.073, 3.956, 11.867], [6.911, 1.258, 6.688], [2.421, 6.376, 4.715], [5.275, 4.391, 8.514], [13.0, 1.578, 0.406], [8.767, 2.291, 9.753], [6.968, 8.839, 7.26], [8.575, 9.308, 1.159]], "Te": [[5.867, 12.35, 8.247], [1.62, 13.115, 5.546], [5.965, 8.735, 13.946], [9.645, 14.116, 2.273], [5.701, 1.763, 0.027], [1.882, 6.08, 8.61], [11.164, 3.868, 3.088], [1.923, 12.701, 9.687], [11.98, 12.172, 5.579], [12.34, 8.526, 13.839]]}}, "structure_relaxed_by_dft": {"cubic_cell_side_angstrom": 14.314, "positions_angstrom": {"Ga": [[7.752, 9.386, 5.014], [5.436, 10.236, 1.986], [10.22, 11.364, 6.995], [6.655, 2.453, 8.954], [0.237, 13.83, 0.693], [9.852, 13.52, 4.773], [12.775, 5.061, 10.517], [5.766, 0.16, 12.309], [6.7, 5.662, 9.992], [10.661, 10.608, 9.924], [7.628, 3.368, 5.35], [10.063, 4.036, 8.441], [1.871, 1.248, 4.414], [11.463, 12.349, 1.591], [3.264, 7.1, 10.827], [7.925, 12.402, 10.076], [11.396, 0.756, 13.138], [13.074, 12.712, 12.086], [8.088, 6.9, 6.692], [8.876, 3.726, 11.863]], "Sb": [[2.881, 6.904, 2.085], [4.473, 13.635, 1.395], [14.222, 4.584, 4.082], [5.481, 0.134, 3.955], [3.222, 0.08, 7.89], [3.0, 2.968, 10.597], [0.553, 8.181, 5.338], [9.633, 0.879, 6.864], [11.428, 4.621, 14.187], [6.899, 5.872, 3.073], [12.052, 8.043, 2.493], [4.109, 10.988, 9.946], [9.558, 7.883, 13.553], [0.461, 8.619, 9.301], [4.581, 7.82, 7.509], [12.345, 1.269, 2.949], [4.13, 11.959, 4.849], [3.051, 2.741, 0.116], [0.839, 6.298, 13.058], [7.351, 11.446, 13.398]], "Se": [[12.806, 10.677, 10.906], [9.398, 7.629, 4.836], [8.084, 13.998, 11.927], [6.797, 12.262, 1.857], [3.205, 11.185, 2.473], [5.681, 8.852, 3.934], [12.388, 3.753, 8.608], [14.248, 2.309, 5.38], [0.792, 12.359, 13.304], [10.999, 12.659, 13.571], [8.241, 11.769, 5.492], [13.141, 6.282, 5.744], [9.738, 2.46, 13.793], [12.558, 0.55, 11.125], [3.411, 5.804, 12.849], [10.713, 9.27, 7.939], [7.669, 3.318, 2.997], [9.963, 3.438, 6.054], [8.909, 6.162, 8.854], [0.918, 5.35, 1.221], [4.562, 4.939, 2.267], [3.153, 9.921, 7.639], [4.01, 2.093, 4.869], [10.038, 12.859, 8.986], [0.09, 9.013, 2.885], [4.993, 1.142, 10.182], [10.603, 10.33, 2.677], [6.34, 5.416, 5.678], [13.597, 12.72, 2.575], [9.364, 5.869, 0.861], [12.808, 7.437, 10.505], [5.489, 7.821, 10.088], [1.644, 2.084, 8.58], [4.887, 12.262, 12.658], [10.554, 5.457, 11.693], [1.995, 9.092, 11.392], [1.987, 0.877, 1.886], [8.421, 10.182, 11.015], [6.82, 4.818, 12.21], [2.286, 1.227, 12.493], [14.264, 4.036, 12.112], [6.978, 1.404, 6.752], [2.528, 6.606, 4.686], [5.323, 4.363, 8.548], [13.146, 1.527, 0.405], [8.916, 2.349, 9.853], [7.071, 8.996, 7.371], [8.681, 9.465, 1.217]], "Te": [[5.991, 12.469, 8.367], [1.649, 13.184, 5.573], [6.065, 8.868, 14.134], [9.758, 0.067, 2.319], [5.799, 1.726, 0.121], [1.929, 6.176, 8.76], [11.603, 4.079, 2.961], [1.968, 12.793, 9.789], [12.107, 12.59, 5.687], [12.368, 8.215, 14.021]]}}, "run_times": ["melt and quench on a learned NEP in LAMMPS, and an anneal on PET-MAD-S 1.6, 6 runs (98 to 102 atoms): 700 to 796 s each on 4 vCPUs (Intel Xeon).", "r²SCAN+rVV10 relaxation in VASP, 6 runs (98 to 102 atoms): 403 to 1,443 s each on 16 vCPUs (AMD EPYC, Intel Xeon).", "r²SCAN response to a field in VASP, 4 runs (98 to 102 atoms): 1,832 to 2,948 s each on 16 vCPUs (AMD EPYC).", "r²SCAN+rVV10 force constants in VASP, 4 runs (98 to 102 atoms): 377 to 1,200 s each on 16 vCPUs (AMD EPYC, Intel Xeon).", "r²SCAN+rVV10 elastic constants in VASP, 6 runs (98 to 102 atoms): 664 to 840 s each on 16 vCPUs (AMD EPYC, Intel Xeon).", "HSE06 levels in VASP, 4 runs (98 to 102 atoms): 135 to 292 s each on 16 vCPUs (AMD EPYC, Intel Xeon).", "r²SCAN optical spectrum in VASP, 4 runs (98 to 102 atoms): 388 to 676 s each on 16 vCPUs (AMD EPYC, Intel Xeon)."]}